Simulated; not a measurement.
{"formula": "MgSb2S4", "space_group": "C2/m", "property": "electric field gradients and quadrupole couplings", "method": {"name": "r²SCAN+rVV10", "program": "dft", "known_error": "In our tests on 74 crystals, 83 quadrupole couplings of various elements lay typically 10% from the measured ones, and within 25% four times in five, though small ones can be far off."}, "notes": ["The gradients are for atoms at rest. Vzz is the tensor's principal value of largest size. A coupling is the size of eQVzz/h, for the isotope's tabulated quadrupole moment Q (Stone, IAEA, INDC(NDS)-0833, 2021). A site's number counts its element's sites in the structure's order.", "Spin–orbit coupling is left out, which can move the gradients at and beside Sb. In our tests it moved some heavy elements' by next to nothing, and Bi's in Bi₂Se₃ by over half.", "The remaining notes are on the crystal's structure and ground state.", "The gap in r²SCAN+rVV10 is typically 20 to 30% too narrow, by our tests."], "values": {"sites": {"Mg": {"Vzz_1e21_V_per_m2": 0.26, "asymmetry": 0.76, "isotope": "25Mg", "quadrupole_coupling_size_MHz": 1.24, "highest_NQR_line_MHz": 0.342}, "Sb": {"Vzz_1e21_V_per_m2": -23.1, "asymmetry": 0.11, "Vzz_axis": "at 33° to its shortest bond (to S)", "isotope": "121Sb", "quadrupole_coupling_size_MHz": 304, "highest_NQR_line_MHz": 90.9}, "S1": {"Vzz_1e21_V_per_m2": -11.0, "asymmetry": 0.41, "isotope": "33S", "quadrupole_coupling_size_MHz": 18.5, "highest_NQR_line_MHz": 9.52}, "S2": {"Vzz_1e21_V_per_m2": 10.7, "asymmetry": 0.26, "isotope": "33S", "quadrupole_coupling_size_MHz": 18.0, "highest_NQR_line_MHz": 9.08}}}, "structure": {"cell": {"a": 12.53, "b": 3.787, "c": 8.035, "beta": 108.56}, "sites": [["Mg", "2a", 0, 0, 0], ["Sb", "4i", 0.2471, 0, 0.7596], ["S", "4i", 0.1374, 0, 0.3163], ["S", "4i", 0.377, 0, 0.0636]], "relaxed_in": "r²SCAN+rVV10", "starting_structure": "a guess, made by putting other elements into another crystal's structure, and relaxing or resizing it with learned potentials"}, "ground_state": {"method": "r²SCAN+rVV10", "program": "dft", "energy_above_hull_meV_per_atom": 9, "magnetic_order": "none"}, "notes_on_the_results": {"notes": ["By Löwdin's projections, Sb's p orbital along the axis of Vzz holds 0.92 electrons, and the two across it 0.73 each on average. These counts move charge from anions to cations, so they compare only between sites with like neighbours, and to about 0.03 electron. In our tests an imbalance of under 0.2 electron followed the gradient poorly."]}, "run_times": {"this_property": ["r²SCAN+rVV10 single point with electric field gradients (7 atoms, 225 k-points): 13 s on 4 vCPUs (AMD EPYC).", "r²SCAN+rVV10 single point (7 atoms, 225 k-points): 16 s on 4 vCPUs (AMD EPYC).", "Together these used 1.9 vCPU-minutes."]}}